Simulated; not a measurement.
{"series": "The size of C on a site of N in metals", "what_changes": "the host", "about": "These values are gathered from the members' own records, and the series may have further members that aren't given here. A pair of members is compared in the methods that have both. The methods disagree on it if two put it in opposite orders, each by more than any stated margin, and it's otherwise too close to tell if one is within that margin. Signs are counted likewise. A percentage is null where the mean size is within the margin. Agreement between methods doesn't show that they're right.", "quantities": [{"quantity": "the relaxation volume, in Å³", "methods_and_checks": ["Plane-wave PAW DFT, from supercells' stresses, with each method on its own lattice. On about 4×4×4 k-points the main method (PBEsol, or RPBE in Fe, Co and Ni) missed 63 measured volumes of solutes and vacancies in elemental metals by just over 25% of their mean size on average, with every clear sign right, which narrowly fails a mark that was set beforehand. It was worst in iron and for both vacancies that were checked, whose contractions came out about twice the measured ones. No compound was checked. The series' departures from straight lines depend on the k-mesh, and are unsure."], "members": [{"member": "WC-type TaN", "PBEsol": 1.4, "r²SCAN": 1.6, "RPBE": 1.5}, {"member": "rock-salt TiN", "PBEsol": 1.2, "r²SCAN": 1.3, "RPBE": 1.2}, {"member": "rock-salt ZrN", "PBEsol": 2.0, "r²SCAN": 2.1, "RPBE": 2.0}], "agreement": {"margin": 0.7, "all methods": {"on_each_member's_sign": {"agree": 3, "disagree": 0}, "on_each_pair's_order": {"agree": 1, "disagree": 0, "too_close_to_tell": 2}}, "r²SCAN against PBEsol": {"on_each_member's_sign": {"agree": 3, "disagree": 0}, "on_each_pair's_order": {"agree": 1, "disagree": 0, "too_close_to_tell": 2}, "mean_difference": 0.133, "mean_absolute_difference_as_percent_of_the_mean_size": 8.7, "mean_absolute_difference_in_changes_between_members_as_percent_of_their_mean_size": null}, "RPBE against PBEsol": {"on_each_member's_sign": {"agree": 3, "disagree": 0}, "on_each_pair's_order": {"agree": 1, "disagree": 0, "too_close_to_tell": 2}, "mean_difference": 0.0333, "mean_absolute_difference_as_percent_of_the_mean_size": 2.2, "mean_absolute_difference_in_changes_between_members_as_percent_of_their_mean_size": null}}}]}